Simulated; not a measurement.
{"formula": "Mg4Pd5Au4", "space_group": "I4/m", "property": "Bader charges", "method": {"name": "r²SCAN, with Bader's analysis of the density", "program": "our DFT code", "known_error": "In our tests on over 100 crystals, our DFT code's and VASP's mean charges of an element differed by 0.01 e in the median, and by about 0.3 e at most, in perchlorates, where our DFT code's match a calculation with all the electrons."}, "notes": ["A Bader charge is not an oxidation state: in a salt it's usually smaller, and in an alloy it also counts how the atoms share the space.", "Our own script averages the atoms' charges, and gives any maximum of the density on a bond between two like atoms of a non-metal or metalloid to those atoms.", "Electrons between the atoms, as in an electride, count as an atom's unless the density has a maximum there.", "The values leave out spin–orbit coupling."], "structure": {"cell": {"a": 10.175, "c": 4.057}, "sites": [["Mg", "8h", 0.1353, 0.2242, 0], ["Pd", "2a", 0, 0, 0], ["Pd", "8h", 0.3111, 0.4484, 0], ["Au", "8h", 0.0904, 0.619, 0]], "relaxed_in": "r²SCAN", "starting_structure": "a calculated one from the Alexandria database"}, "values": {"mean_charges_e": {"Mg": 1.62, "Pd": -0.68, "Au": -0.77}, "mean_basin_volumes_Å3": {"Mg": 5.5, "Pd": 19.7, "Au": 22.4}}, "ground_state": {"method": "r²SCAN", "program": "our DFT code", "energy_above_hull_meV_per_atom": 56, "magnetic_order": "none"}, "run_times": {"this_property": ["Our DFT code, r²SCAN single point with Bader charges (13 atoms, 648 k-points): 15 s on 16 vCPUs (Intel Xeon)."]}}